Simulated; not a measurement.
{"formula": "Sr2In2O5", "space_group": "C2/m", "property": "point defect", "of": {"defect": "Pr on Sr's site"}, "method": {"name": "r²SCAN supercell at one k-point, searched from several starting structures in PBEsol, corrected for its size, and set against HSE06's band edges, with the 4f electrons of Pr held in the core, as many as Pr³⁺ has", "program": "VASP 6.6.1, with our DFT code for the band edges and the permittivity, and pydefect 0.10.1 for the correction", "known_error": "This sort of defect wasn't checked systematically, but donors' levels deeper than 0.1 eV were 0.4 eV from measured ones on average, and anion vacancies' 0.6 eV; any level at which the 4f shell of Pr gains or loses an electron is missing, and so is any charge that needs one; formation energies were 0.5 eV off for Schottky and Frenkel pairs, nearly all in halides, and a like calculation of neutral oxygen vacancies was 0.8 eV off."}, "notes": ["Charges from +1 to −1 were calculated, in a supercell of 72 atoms whose images lie 10.6 Å apart. There, at one mean-value k-point, away from Γ, VASP relaxed ten defect structures with PBEsol, and then, with r²SCAN, the best at each charge that the defect held. A relaxation stops, often at its first step in the second functional, once it is predicted to gain under 4 meV more in the first or 8 meV in the second, and that gain is counted. One that runs out of steps may have up to 50 meV left. The size correction (after Kumagai and Oba) uses a static permittivity of 10.8 to 18.6 by axis.", "The remaining notes are on the crystal's structure and ground state.", "The gap of an oxide of Zn, Cd, In or tetravalent Sn in r²SCAN is often half the real one."], "caution": "Some of these results are doubtful; see the notes after them.", "values": {"host_band_gap_eV": 3.03, "stable_charges": [1, 0], "transition_levels": [{"charges": "+1/0", "above_valence_band_eV": 3.01, "below_conduction_band_eV": 0.02, "kind": "shallow donor"}], "formation_energy_with_fermi_level_at_valence_band_top_eV": {"+1": -2.32, "0": 0.69}, "formation_energy_with_fermi_level_in_mid_gap_eV": -0.81, "growth_for_these_energies": {"favours_the_defect": "most", "chemical_potentials_from_elements_at_0_K_eV": {"Pr": -4.0, "Sr": -2.7}, "in_equilibrium_with": ["the phases into which the crystal would decompose, in its place", "elemental In", "solid SrO from the Materials Project", "solid SrIn₂O₄ from the Materials Project", "solid Pr₂O₃ from the Materials Project"]}}, "structure": {"cell": {"a": 11.621, "b": 4.124, "c": 6.694, "beta": 123.84}, "sites": [["Sr", "4i", 0.3756, 0, 0.7252], ["In", "4i", 0.1117, 0, 0.8079], ["O", "2a", 0, 0, 0], ["O", "4i", 0.122, 0, 0.4998], ["O", "4i", 0.3497, 0, 0.0836]], "relaxed_in": "r²SCAN", "starting_structure": "a calculated one from the Alexandria database"}, "ground_state": {"method": "r²SCAN", "program": "our DFT code", "energy_above_hull_meV_per_atom": 87, "magnetic_order": "none"}, "notes_on_the_results": {"notes": ["Aligned by the mean electrostatic potential, HSE06's valence-band top lies 0.64 eV below r²SCAN's, and its conduction-band bottom 0.17 eV above r²SCAN's, whose gap is 2.22 eV with the supercell's settings. Unless it is said below, a deep level stays put while those edges move, so its depth changes by that edge's shift.", "The level (+1/0) is shallow: no deeper state of its electron was found by a search that began in PBEsol, and a hydrogen-like model with a calculated band mass of 0.3 free-electron masses binds it by roughly 0.022 eV.", "At a charge of +1, it has 7 O at 2.35 to 2.63 Å, where Sr had 7 O at 2.45 to 2.70 Å.", "The competing phases have Pr only as trivalent, so a real phase with another valence could raise the defect's least cost. These energies put the crystal 87 meV per atom above its competing phases of other formulas, so it is taken as level with them, which narrows the chemical potentials' range or fixes them.", "The 4f electrons of Pr are held in the core, so any band edge, level or trapping that they would bring is left out. At a charge of −1 the extra electrons spread widely from each of the search's usual starting structures that settled in PBEsol, whose conduction band lies too low. So four distorted starting structures were relaxed again at a k-point where that band lies 0.81 eV higher. None gave a settled structure with those electrons localised in the gap. A DX centre isn't ruled out.", "O₂ is taken as no richer than at 1000 K and 1 bar, and all else is at 0 K. With the Fermi level less than 2.32 eV above the valence-band top its energy is below zero, so it would form until it had pushed the Fermi level back. No growth is in equilibrium with so unstable a crystal. Its own atoms' chemical potentials are on average 0.09 eV higher than those that are used, and one element's may be many times that, which would shift the formation energies, but not the levels.", "Only the nearest neighbours are listed, so longer bonds may be left out. HSE06 often makes so wide a gap too narrow, by a few tenths of an eV or, in the widest, by over 2 eV, so levels may lie further from one edge or both than is given, and one just inside the true gap may be missed. The edges' error also passes into the formation energies of charged states, and of those with a shallow or localised carrier.", "The remaining notes are on the crystal's structure and ground state.", "Another structure of this formula, a measured one (COD 2002271) in space group Ima2, lies 41 meV per atom below the crystal."]}, "run_times": {"this_property": ["Our DFT code, r²SCAN single point (9 atoms, 72 k-points): 4 s on 4 vCPUs (AMD EPYC).", "Our DFT code, HSE06 single point with band energies (9 atoms, 72 k-points, bands at 3 k-points): 80 s on 16 vCPUs (Intel Xeon).", "Our DFT code, r²SCAN single point with band energies (9 atoms, 135 k-points, bands at 4 k-points): 4 s on 4 vCPUs (AMD EPYC).", "Our DFT code, r²SCAN DFPT Γ-point phonons, permittivity and Born charges with their ground state (9 atoms, 120 k-points, further k-points of its own for the field's response): 32 s on 16 vCPUs (AMD EPYC).", "pydefect, finite-size charge corrections, 10 runs: 2 to 3 s each on 4 vCPUs (AMD EPYC), summing to 21 s.", "Its runs, timed or not, include those on the perfect crystal, and any on an element, but not those behind its hull of competing phases."]}}